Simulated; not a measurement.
{"step": "Al(C2H5)(acac)* → Al(acac)* + C2H5*", "abbreviations": {"acac": "acetylacetonate, C5H7O2"}, "face": "η₂-CuAl(001)", "about": "Part of a network of reactions for the thermal atomic layer deposition of CuAl on itself. The slab was cut from the crystal at rev-vdW-DF2's lattice (a = 12.064, b = 4.085, c = 6.914 Å), and is 11.3 Å thick, with its lowest 70% of atoms held and Al and Cu outermost. That cell is monoclinic, with β = 124.9°. In rev-vdW-DF2 it had the lowest surface energy of 43 endings of 6 low-index faces that aren't polar, each in its smallest cell, at chemical potentials midway between those of the film's equilibria with its two neighbouring solids. In rev-vdW-DF2's tests of this slab with Cl, CO and an adatom, a finer k-mesh than the energies' moved an energy of adsorption by up to 0.02 eV (1.6%), a wider cell (where the site was the same) by 0.01 eV (1.1%), and more held layers by 0.05 eV (3.6%), where the percentages are of those energies' mean size. The film is taken to be this form of the crystal, though it may grow in another, or be amorphous.", "method": "Plane-wave PAW DFT in our DFT code. rev-vdW-DF2 made the structures and vibrations, from starts that learned potentials proposed, and r²SCAN+rVV10, optB88-vdW and RPBE are single points on those structures. optB88-vdW is close kin to rev-vdW-DF2, so their agreement shows little, and RPBE has no dispersion, so it binds large fragments too weakly. A star marks what is adsorbed. Each fragment is alone in its cell on a clean face, where a film that grows is crowded and rough. Energies are electronic, with no zero-point energy unless they say so. The slab is Al72Cu66, with its lowest 96 atoms held, in a cell of 1.48 nm² by 32.5 Å, with a dipole correction. Its k-mesh is 2×2 shifted for structures and 3×3 shifted for energies, which are extrapolated from a Gaussian smearing of 0.2 eV. Each energy had a search for lower electronic states. rev-vdW-DF2's also tested for a magnet, and the other methods have spin only where it found one. Wavenumbers are with the slab held still, so by the reduced mass the stretch of a bond to one of its atoms is too low, by up to about half where that atom is much the lighter. Reactants and products are each at their lowest found, and apart, from runs that aren't among those timed here. Atoms count as bonded within 1.22 times the sum of their covalent radii plus 0.1 Å, and hollows of different stacking aren't told apart.", "search": "The learned potential PET-MAD began 18 scans and 40 guesses with the bonds half made, and refined the lowest, which it also tried at 24 other places. Another learned potential climbed from 32 copies of the lowest tops. DFT tried 4 of the lowest paths, and a lower one may exist. Moves between sites and conformers are taken to be faster than the step. One calculator jumped between all these structures, which is the likely cause of any warning on its trajectory's energy.", "known_errors": ["Against 15 barriers of small molecules on Ru, Rh, Ir and NiAl, derived from measurements (three are those of functionals that match molecular beams, one of them RPBE), the mean absolute error was 0.41 eV (46% of the mean size) in rev-vdW-DF2, 0.50 (55%) in r²SCAN+rVV10, 0.35 (39%) in optB88-vdW and 0.16 (18%) in RPBE. On average rev-vdW-DF2 put the 7 from the gas 0.56 eV (77%) too low, the 5 splittings on the surface 0.29 eV (31%) too low and the 3 recombinations 0.28 eV (22%) too high. In rev-vdW-DF2, 29 differences between them of over 0.2 eV (0.87 on average) were 58% off, and 86% had the right sign. So rev-vdW-DF2 missed our pass mark (0.2 eV and 25%, with differences under 50% off and 85% right in sign). RPBE met it. Trends between faces are barely tested. No measured case had a halogen, a precursor or a large ligand, or was on Mo or a silicide.", "In all 26 whole reactions that were checked against tabulated enthalpies (of metal halides, carbonyls and RuO₄), all four methods put the way from the gaseous precursor to the film too far uphill, by a mean 1.6 to 1.9 eV a molecule (47% to 57% of the mean size). Their spread doesn't show this error, and how it's shared among the steps is unknown.", "A random 162 steps were searched again on PET-MAD alone, about three times as hard and from another seed. In rev-vdW-DF2 its top was over 0.1 eV lower (about 14% of a typical barrier) in 24, and that much higher in 11. Only 10 of the lower ones were converged saddles that lead to the products, and those were at most 0.5 eV lower.", "As a test of the program alone, VASP made r²SCAN+rVV10 single points on the same structures for 1099 steps of smaller fragments without spin. Its barriers differed from our DFT code's by a mean 0.004 eV (0.6% of their mean size), and by at most 0.03."], "outcome": "The top is a saddle that was converged on DFT's forces, with a negative curvature along its mode. DFT relaxations from its two sides gave the structures before and after it. Those could stop at 0.05 eV/Å, so either may be a shelf and no true minimum.", "top_above_the_reactants_eV": {"rev-vdW-DF2": 1.69, "r²SCAN+rVV10": 1.78, "optB88-vdW": 1.76, "RPBE": 1.3, "range": "0.48 eV, 29% of their mean size (0.09 eV without RPBE)"}, "reaction_energy_eV": {"rev-vdW-DF2": 0.47, "r²SCAN+rVV10": 0.7, "optB88-vdW": 0.47, "RPBE": 0.63, "range": "0.23 eV, 41% of their mean size (0.23 eV without RPBE)", "signs": "agree"}, "rates": {"about": "By transition-state theory, at kT/h over the highest in free energy of the top and the two sides, with no tunnelling, diffusion or count of equivalent paths. Where two fragments meet, a constant is per site, and is to be multiplied by both coverages. The adsorbate's atoms vibrate harmonically on a rigid slab, with imaginary modes and those under 50 cm⁻¹ raised to that, which understates the entropy of what is loosely bound.", "°C": [200, 300, 400], "forward": {"rev-vdW-DF2_zero_point_change_to_the_top_eV": -0.04, "rev-vdW-DF2_prefactor_over_the_top_at_300_°C_per_s": "7.9e+13", "log10_rate_constant_per_s": {"rev-vdW-DF2": [-3.8, -0.6, 1.6], "r²SCAN+rVV10": [-4.7, -1.4, 0.9], "optB88-vdW": [-4.5, -1.2, 1.1], "RPBE": [0.4, 2.8, 4.5], "range": [5.1, 4.2, 3.6], "range_without_RPBE": [0.9, 0.8, 0.7]}}, "backward": {"rev-vdW-DF2_zero_point_change_to_the_top_eV": 0.0, "rev-vdW-DF2_prefactor_over_the_top_at_300_°C_per_s": "9.5e+13", "log10_rate_constant_per_s": {"rev-vdW-DF2": [1.0, 3.3, 4.9], "r²SCAN+rVV10": [2.4, 4.5, 5.9], "optB88-vdW": [0.2, 2.6, 4.3], "RPBE": [6.8, 8.1, 9.0], "range": [6.6, 5.5, 4.7], "range_without_RPBE": [2.2, 1.9, 1.6]}}}, "in_rev-vdW-DF2": {"apart": {"Al(C2H5)(acac)*": "Al to 2 Al and 1 Cu; C to 1 Al; O to 1 Al (×2)", "Al(acac)*": "Al to 1 Al and 1 Cu; O to 1 Al (×2); C to 1 Al", "C2H5*": "C to 1 Al"}, "along_the_path": {"before": {"eV_against_the_top_on_the_structures_mesh": -0.43, "parting_Al1–C2_Å": 1.97, "bonded": "Al to 1 Al and 1 Cu; O to 1 Al"}, "top": {"eV_against_the_top_on_the_structures_mesh": 0.0, "parting_Al1–C2_Å": 3.35, "bonded": "Al to 2 Al and 1 Cu; C to 1 Al; O to 1 Al"}, "after": {"eV_against_the_top_on_the_structures_mesh": -0.01, "parting_Al1–C2_Å": 3.69, "bonded": "Al to 2 Al and 1 Cu; C to 1 Al; O to 1 Al"}}, "at_the_top": {"bonds_to_the_slab_Å": {"Al1–Cu(s)": [2.26], "Al1–Al(s)": [2.85, 2.94], "C2–Al(s)": [2.02], "O22–Al(s)": [2.03]}, "own_bonds_Å": {"C2–C5": 1.53, "C9–C13": 1.49, "Al1–O14": 1.77, "C13–O14": 1.33, "C13–C15": 1.4, "C15–C17": 1.39, "C17–C18": 1.48, "Al1–O22": 1.89, "C17–O22": 1.35}, "bader_charge_e": -0.43, "bader_charges_e": {"Al1": 1.75, "C2": -0.63, "C5": 0.03, "C9": 0.03, "C13": 0.63, "O14": -1.34, "C15": -0.02, "C17": 0.54, "C18": 0.01, "O22": -1.44}, "work_function_eV": {"clean": 4.1, "with_it": 3.39}, "d_band_centre_of_the_bonded_atoms_when_clean_eV": -3.42, "moment_of_the_cell_μB": 0.46, "largest_move_of_a_slab_atom_Å": 0.56, "wavenumbers_cm-1": "2i 36 46 56 66 79 122 127 129 132 143 165 169 212 219 232 266 328 386 417 436 446 506 574 590 617 689 804 872 889 919 926 979 987 996 1004 1008 1142 1147 1194 1254 1305 1343 1354 1356 1358 1388 1393 1412 1418 1431 1443 1453 1523 2849 2860 2880 2899 2908 2932 2951 2965 2975 3041 3048 3109", "structure_Å": "Al1 0.00 0.00 2.03; C2 1.09 3.16 2.28; H3 1.89 3.92 2.28; H4 1.60 2.24 2.67; C5 -0.03 3.58 3.23; H6 -0.86 2.85 3.25; H7 -0.48 4.54 2.90; H8 0.31 3.71 4.27; C9 0.12 -0.08 6.12; H10 -0.12 0.99 6.27; H11 -0.82 -0.63 6.28; H12 0.86 -0.39 6.87; C13 0.61 -0.29 4.73; O14 -0.24 0.09 3.78; C15 1.85 -0.86 4.45; H16 2.45 -1.17 5.30; C17 2.41 -1.08 3.19; C18 3.70 -1.76 2.98; H19 4.17 -2.05 3.93; H20 4.40 -1.10 2.42; H21 3.55 -2.66 2.35; O22 1.76 -0.67 2.07; Al(s) 1.82 -0.97 0.06; Cu(s) -0.34 0.53 -0.14; Al(s) -0.99 -1.89 0.01; Al(s) 0.54 2.90 0.35"}}, "notes": ["Whatever has over nine atoms other than H is in a wider cell than the rest. Each energy is taken against its own cell's clean slab."], "run_times": ["a search for a fragment's poses with the learned potential PET-MAD (160 atoms): 1,638 s on 16 vCPUs (AMD EPYC).", "a search for a step's saddles with the learned potential PET-MAD (160 atoms): 2,779 s on 16 vCPUs (AMD EPYC).", "rev-vdW-DF2 search for a saddle and its ends in our DFT code, with the learned potential PET-MAD choosing the steps, 2 runs (160 atoms): 1,948 to 2,375 s each on 16 vCPUs (AMD EPYC).", "rev-vdW-DF2 relaxation of a slab in our DFT code (138 atoms): 83 s on 16 vCPUs (AMD EPYC).", "rev-vdW-DF2 single point on a slab in our DFT code, with a search for lower electronic states, 3 runs (138 to 160 atoms): 90 to 3,105 s each on 16 vCPUs (AMD EPYC, Intel Xeon).", "r²SCAN+rVV10 single point on a slab in our DFT code, with a search for lower electronic states (138 atoms): 339 s on 16 vCPUs (AMD EPYC).", "optB88-vdW single point on a slab in our DFT code, with a search for lower electronic states (138 atoms): 152 s on 16 vCPUs (AMD EPYC).", "RPBE single point on a slab in our DFT code, with a search for lower electronic states (138 atoms): 117 s on 16 vCPUs (AMD EPYC).", "searches for saddles and their ends with a learned potential, and not DFT (160 atoms): 31 s on one shared H100.", "r²SCAN+rVV10 single point on a slab in our DFT code, with a search for lower electronic states (160 atoms): 474 s on 32 vCPUs (AMD EPYC).", "optB88-vdW single point on a slab in our DFT code, with a search for lower electronic states (160 atoms): 454 s on 32 vCPUs (AMD EPYC).", "RPBE single point on a slab in our DFT code, with a search for lower electronic states (160 atoms): 260 s on 32 vCPUs (AMD EPYC).", "rev-vdW-DF2 force constants of an adsorbate by finite differences in our DFT code, 4 runs (160 atoms): 1,496 to 4,573 s each on 16 vCPUs (AMD EPYC, Intel Xeon)."]}